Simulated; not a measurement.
{"formula": "ZrSb", "space_group": "P2_13", "property": "Mössbauer parameters", "of": {"nucleus": "121Sb"}, "method": {"name": "r²SCAN", "program": "dft", "known_error": "In our tests its isomer shifts missed 16 measured ones by 0.5 mm/s on average, and its quadrupole couplings missed 83 measured ones of various elements, three of them Sb's, by 10% in the median."}, "notes": ["The parameters are for atoms at rest. Velocities are for the γ ray of 37.13 keV. The coupling is eQVzz, for the ground level's tabulated quadrupole moment Q of −543 mb (Stone, IAEA, INDC(NDS)-0833, 2021).", "The isomer shift is against InSb, from the density at the nucleus by a straight line that is fitted to the measured shifts of 16 sites. In our tests that line put InSb itself at +0.47 mm/s, and not at zero. How well it ranks similar crystals hasn't been tested.", "Spin–orbit coupling is left out, which can move the gradients at and beside Sb. In our tests it moved some heavy elements' by next to nothing, and Bi's in Bi₂Se₃ by over half.", "The remaining notes are on the crystal's structure and ground state.", "A real form can lie above another if it is made at high pressure or temperature. DFT can also misrank two forms, as r²SCAN puts rutile above anatase, and hcp Co above bcc."], "structure": {"cell": {"a": 5.674}, "sites": [["Zr", "4a", 0.1064, 0.1064, 0.1064], ["Sb", "4a", 0.4073, 0.4073, 0.4073]], "relaxed_in": "r²SCAN", "starting_structure": "a calculated one from the Materials Project"}, "values": {"sites": {"Sb": {"isomer_shift_mm_per_s": 0.97, "quadrupole_coupling_mm_per_s": 2.24, "Vzz_1e21_V_per_m2": -5.12, "asymmetry": 0, "Vzz_axis": "along ⟨111⟩ (towards a neighbouring Zr)"}}}, "ground_state": {"method": "r²SCAN", "program": "dft", "energy_above_hull_meV_per_atom": 9, "magnetic_order": "none"}, "notes_on_the_results": {"notes": ["By Löwdin's projections, Sb's valence shell holds 1.56 s and 3.60 p electrons, of which the p orbital along the axis of Vzz holds 1.21 electrons, and the two across it 1.19 each on average. These counts move charge from anions to cations, so they compare only between sites with like neighbours, and to about 0.03 electron. In our tests an imbalance of under 0.2 electron followed the gradient poorly. In a few test crystals an s electron was worth about −19 mm/s of shift, and a p electron +1.", "The remaining notes are on the crystal's structure and ground state.", "The crystal lies 9 meV per atom above another structure of this formula, one from the Materials Project in space group Cmcm."]}, "run_times": {"this_property": ["r²SCAN single point with electric field gradients (8 atoms, 2,000 k-points): 10 s on 16 vCPUs (AMD EPYC).", "r²SCAN single point with electric field gradients (8 atoms, 1,024 k-points): 22 s on 4 vCPUs (AMD EPYC).", "r²SCAN single point (8 atoms, 432 k-points): 16 s on 4 vCPUs (AMD EPYC).", "Together these used 5.2 vCPU-minutes."]}}